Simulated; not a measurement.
{"formula": "PbBrF", "space_group": "P4/nmm", "property": "the elastic constants, and the bulk, shear and Young's moduli", "method": {"name": "small strains, starting from the crystal as relaxed in rVV10", "program": "VASP 6.6.1", "run_in": "rVV10", "as_run": ["VASP strained the relaxed crystal, in rVV10."], "by_quantity": ["bulk modulus: rVV10, Hill's mean"], "in_general": "The cell is strained slightly along each independent direction, its atoms are relaxed, and the elastic constants are read from the stresses, in the ground state's own method and magnetic order. The moduli are Hill's means for a dense polycrystal at 0 K. They say how a perfect crystal gives at first, and nothing of when it yields or breaks. Our DFT code, VASP or ABINIT gives the forces and stresses, and our own scripts fit the constants to them. Outside our DFT code they also relax the atoms, and they correct VASP's stress for its cutoff."}, "notes": ["VASP strained the relaxed crystal, in rVV10."], "structure": {"origin_choice": 2, "cell": {"a": 4.232, "c": 7.658}, "sites": [["Pb", "2c", 0.25, 0.25, 0.1928], ["Br", "2c", 0.25, 0.25, 0.6469], ["F", "2a", 0.75, 0.25, 0]], "relaxed_in": "rVV10", "starting_structure": "a measured one from the Crystallography Open Database"}, "values": {"bulk_modulus_in_GPa": 48, "shear_modulus_in_GPa": 18, "Young's_modulus_in_GPa": 47}, "notes_on_the_results": {"notes": ["Elastic constants in GPa (atoms relaxed under strains of about 1%, x along a and y in the plane of a and b): C₁₁ = 77.7, C₁₂ = 42.1, C₁₃ = 39.8, C₃₃ = 48.4, C₄₄ = 19.6, C₆₆ = 28.4.", "A polycrystal, by Hill's mean: bulk modulus 47.7 GPa, shear modulus 17.6 GPa, Young's modulus 47.1 GPa, Poisson's ratio 0.34."]}, "run_times": {"this_calculation": ["The learned potential PET-OMat, finite-difference Hessian to precondition DFT's relaxation, 5 runs (6 atoms): 11 to 12 s each on 4 vCPUs (AMD EPYC), summing to 57 s.", "VASP, rVV10 relaxation in a fixed cell for the elastic constants, 5 runs (6 atoms, 128 k-points): from 63 s (2 steps) to 3.1 min (4 steps) on 16 vCPUs, summing to 10 min.", "Together these used 2.8 vCPU-hours."]}}